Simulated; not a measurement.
{"formula": "V12WSn3", "space_group": "Pmmm", "property": "altermagnetism and spin splitting", "method": {"name": "r²SCAN", "program": "dft", "known_error": "Its classing of a given order agreed with a second analysis for all 137 antiferromagnets in our tests, so it is as sure as the calculated order and structure."}, "notes": ["In the calculated order, spins are opposed in all of the V2–V2 pairs at 2.46 Å and in all of the V4–V4 pairs at 2.50 Å. An element's sites are numbered as they come in the structure. The real crystal's pattern can be another.", "The values leave out spin–orbit coupling."], "caution": "The crystal's structure or ground state is in some doubt; see the notes after the results.", "structure": {"cell": {"a": 4.915, "b": 4.926, "c": 9.818}, "sites": [["V", "2i", 0.26, 0, 0], ["V", "2j", 0.2505, 0, 0.5], ["V", "2r", 0, 0.5, 0.1178], ["V", "2r", 0, 0.5, 0.3726], ["V", "4v", 0.5, 0.2594, 0.241], ["W", "1f", 0.5, 0.5, 0], ["Sn", "1h", 0.5, 0.5, 0.5], ["Sn", "2q", 0, 0, 0.2488]], "relaxed_in": "r²SCAN", "starting_structure": "a calculated one from the Alexandria database"}, "values": {"is_altermagnet": false, "largest_spin_moment_within_a_sphere_μB": 0.93}, "ground_state": {"method": "r²SCAN", "program": "dft", "energy_above_hull_meV_per_atom": 32, "magnetic_order": "antiferromagnetic"}, "notes_on_the_results": {"notes": ["It isn't an altermagnet, since an inversion takes one spin's atoms to the other's, which makes the two spins' bands the same at every k-point. None of the orders that were searched is one.", "The remaining notes are on the crystal's structure and ground state.", "DFT often gives a metal weak moments that the real one lacks, so this one's may not be real.", "In its magnetic order, a distortion strains the crystal by up to 0.3% and shifts atoms by up to 0.02 Å, which is averaged out in the structure that is given."]}}